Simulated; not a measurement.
{"property": "capture of carriers at a defect's level", "host": "silicon", "formula": "Si", "space_group": "Fd-3m", "defect": "S on a site of Si next to Zn on a site of Si", "symbol": "S_Si–Zn_Si", "level": "(+1/0)", "series": ["Capture at the levels of S_Si–Zn_Si in silicon", "Capture at the (+1/0) level of S_Si in silicon, alone and with a neighbouring defect", "Capture at the (+1/0) level of Zn_Si in silicon, alone and with a neighbouring defect"], "method": "Every value is calculated by DFT, and not measured, in our plane-wave PAW DFT code. Each is under its method's name: the screened hybrid HSE06; DD-r²SCAN, which is r²SCAN with a share of 1/ε∞ = 0.089 of unscreened exact exchange; the middle-range hybrid HISS; or plain r²SCAN, whose gap is too narrow. The cell has 216 sites, on r²SCAN's lattice, with a shifted 2×2×2 k-mesh and smooth cutoffs centred on 300 eV (HSE06 and HISS) and 360 eV (DD-r²SCAN and r²SCAN). Each charge's start came from a search of many sites, shapes and spins in r²SCAN and HSE06, on an earlier build. HSE06 relaxed those starts. To find two states that a downhill path joins, one charge's structure is then given the other charge and relaxed. Each method relaxed both states at those spins, and followed each along the line through the minima, with closed shells kept unpolarised. Lower electronic states were searched for at both minima's structures, and not at the other points. The points take a looser SCF tolerance than the default, which moved a test's energy by under 0.2 meV. Where the carrier leaves its orbital on the defect, the difference of the two curves is extended as a straight line. Levels have Kumagai and Oba's correction (Phys. Rev. B 89, 195205), and count from that method's own band edges. Cross-sections follow Alkauskas, Yan and Van de Walle (Phys. Rev. B 90, 075202), on each method's anharmonic curves. All take HSE06's electron–phonon coupling with the bands within 26 meV of the edge, uncorrected for the cell's charge, and a point charge's Sommerfeld factor at HSE06's harmonic mean mass. That analysis is by our own code. There is no spin–orbit coupling, dispersion term, vibrational entropy or narrowing of the gap by vibrations.", "lab_check": {"result": "This kind missed most of the marks that were set before it was compared with measurements. Only its levels passed. The figures are HSE06's, mostly for Si, Ge and GaN, and no gate oxide or silicon nitride was checked.", "levels": "Passed in HSE06 and DD-r²SCAN, and missed in the other two. 55 of 57 were found, and missed by 0.13 eV on average (10% of the gap), and by up to 0.67. DD-r²SCAN's missed by 0.13, HISS's by 0.18 and r²SCAN's by 0.28. Differences within a host missed by 0.14 eV, which is 90% of their mean size, though those over 0.2 eV had the right sign in 93% of pairs. The only three in oxides (Ga₂O₃ and ZnO) were all about 0.4 eV too shallow (34 to 71% of their depth). HSE06's gaps of GaN and AlN are 8% too narrow, and the other hybrids' 5 to 16% too wide. Oxides' gaps may be further off.", "relaxation_energies": "Missed. 20 were too large by 0.17 eV on average (53% of the measured mean), as an offset and not a factor, and the other hybrids' were larger still. In GaN about 0.07 eV of that comes from how the measured ones are defined. Changes within a host were good to 28%, and those over 0.1 eV had the right sign in 96% of pairs. Ten phonon energies were 37% too low, largely as they leave out the ions beyond the cell.", "light": "Missed. All 16 energies were too low, by 0.45 eV on average (17%; DD-r²SCAN's missed by 12% and HISS's by 11%) and by up to 1.3 in ZnO, though changes over 0.2 eV within a host all had the right sign. Ten widths in GaN were within 11% on average, but their order was unreliable.", "cross_sections": "Missed badly. 30 of 44 got a value. The 16 that release under three times their relaxation energy were off by a median factor of 10, and by up to 10⁵. The other 14 were off by a median factor of about 6,000, and by up to 10¹⁰ or more, nearly all too low, as were all 7 at attractive centres.", "barriers": "Missed. The cross-sections' own had a value for only 11, which missed by 0.02 eV on average, or as much as their size. Of the 16 classical barriers on the curves, 8 were under 0.1 eV, and the rest were 0.12 to 2.3 eV. So a high barrier or a small cross-section here doesn't show that the real capture is slow."}, "known_error": "A random sample, of 69 levels of 25 defects, was repeated in HSE06 in a cell about twice as large, at one k-point. In gaps over 2 eV the levels moved by 0.3% of the gap on average, the relaxation energies by 1.5% of their mean and the barriers by 5% of theirs. In narrower gaps those were 1.3%, 7% and 27%, the last mostly in a few cases. Cross-sections typically moved under twofold, but at worst by over 10⁵ (in Ge). By the later, fuller set of those repeats, about one in nine distances between the minima, and one in seven Huang–Rhys factors, moved by 10% or more. Searching 26 crossings in all coordinates changed their barriers by about 20% of their mean, and lowered 5 by over 0.1 eV. In a small cell, VASP's HSE06 repeated 172 sums of the two relaxation energies to 0.3% of their mean in the wider gaps, and to 0.5% in the narrower. In one more it ended in another electronic state, and was 55% higher. A barrier that rests on an extended curve is rough. Searching 61 defects again, with three times the random moves, found a lower state at 7 of their 183 stable charges (4%).", "definitions": "Q is the mass-weighted distance along the straight line from the higher charge's minimum (x = 0) to the lower's (x = 1). A charge's relaxation energy is its energy at the other's structure above its own minimum. Its phonon energy is from the cell's curvature along Q about that minimum, and its Huang–Rhys factor counts the phonons in its relaxation. A barrier on the curves is the least classical energy at which the two states meet, with the carrier at its band's edge. Tunnelling or a crossing off the line can make a real activation energy far lower, and a repulsive centre's field adds to it. Marcus's is (released − λ)²/4λ, for the mean relaxation energy λ, where the two are within twofold. A capture is inverted if it releases more than the final charge's relaxation energy. Light's energies are vertical ones, between the level and that band's edge. They're given where they lie in the gap and both charges keep the carrier on the defect, and don't show that it glows. A width is at half height, for a Gaussian. It takes one vibration along the line for all those in the cell, and so is narrower than they would give wherever soft and stiff ones both take part. A cross-section is for direct capture by many phonons alone, into one final structure, and is the coefficient over √(3kT/m), with the density-of-states mass. It leaves out capture through excited or hydrogen-like states, other vibrations, Auger capture and light, so a real one can be far larger. The carrier is taken to be in its band, though many oxides trap holes by themselves. A host's atom between the sites, with an empty site beside it, has sometimes just swung aside by about 1 Å, with its bonds whole. A small v is a vacancy.", "notes_with_values_in_HSE06_unless_they_name_another_method": ["Some of these results are doubtful; see the notes after them."], "band_gap_eV": {"HSE06": 1.14, "DD-r²SCAN": 1.15, "HISS": 1.42, "r²SCAN": 0.77}, "level_above_valence_band_eV": {"HSE06": 0.03, "DD-r²SCAN": 0.03, "HISS": 0.14}, "distance_between_the_minima_u½Å": {"HSE06": 1.3, "DD-r²SCAN": 1.18, "HISS": 1.43}, "longest_move_of_an_atom_Å": {"HSE06": 0.08, "DD-r²SCAN": 0.07, "HISS": 0.09}, "states": [{"charge": 1, "net_spin_μB": 1, "structure_in_HSE06": "One S lies on a 4-fold site of Si, with 3 Si at 2.34 to 2.35 Å and 1 Zn at 2.59 Å. One Zn lies on a 4-fold site of Si, with 3 Si at 2.36 to 2.48 Å and 1 S at 2.59 Å. Those two atoms are 2.59 Å apart.", "relaxation_is_a_rough_one_from_an_extended_curve_in": "HSE06 and DD-r²SCAN", "relaxation_energy_eV": {"HSE06": 0.12, "DD-r²SCAN": 0.09, "HISS": 0.16}, "phonon_energy_meV": {"HSE06": 24, "DD-r²SCAN": 23, "HISS": 25}, "Huang_Rhys_factor": {"HSE06": 5.0, "DD-r²SCAN": 4.1, "HISS": 6.2}}, {"charge": 0, "net_spin_μB": 0, "structure_in_HSE06": "One S lies on a 4-fold site of Si, with 3 Si at 2.34 Å and 1 Zn at 2.61 Å. One Zn lies on a 4-fold site of Si, with 3 Si at 2.35 Å and 1 S at 2.61 Å. Those two atoms are 2.61 Å apart.", "relaxation_energy_eV": {"HSE06": 0.14, "DD-r²SCAN": 0.12, "HISS": 0.2}, "phonon_energy_meV": {"HSE06": 28, "DD-r²SCAN": 27, "HISS": 30}, "Huang_Rhys_factor": {"HSE06": 5.2, "DD-r²SCAN": 4.4, "HISS": 6.7}}], "electron_capture": {"reaction": "S_Si–Zn_Si(+1) + e⁻ → S_Si–Zn_Si(0)", "centre": "attractive", "energy_released_eV": {"HSE06": 1.11, "DD-r²SCAN": 1.12, "HISS": 1.27}, "barrier_rests_on_an_extended_curve_in": "HSE06, DD-r²SCAN and HISS", "barrier_on_the_curves_eV": {"HSE06": 1.36, "DD-r²SCAN": 1.55, "HISS": 1.31}, "Marcus's_barrier_eV": {"HSE06": 1.81, "DD-r²SCAN": 2.4, "HISS": 1.69}, "emitted_light_eV": {"HSE06": 0.96, "DD-r²SCAN": 1.0, "HISS": 1.07}, "its_width_at_0_K_eV": {"HSE06": 0.15, "DD-r²SCAN": 0.14, "HISS": 0.18}, "doubts_on_the_cross_section": "In HSE06 the capture releases over three times its relaxation energy, where one vibration gives far too little, and other routes usually take over. An attractive centre often captures much faster through its hydrogen-like states.", "direct_multiphonon_cross_section_at_300_K_cm²": {"HSE06": "under 1e-24", "DD-r²SCAN": "under 1e-24", "HISS": "under 1e-24"}, "in_HSE06": {"coupling_eV_per_u½Å": 0.0076, "coupling_taken_at": "S_Si–Zn_Si(+1)", "Sommerfeld_factor_at_300_K": 7.4}}, "hole_capture": {"reaction": "S_Si–Zn_Si(0) + h⁺ → S_Si–Zn_Si(+1)", "centre": "neutral", "energy_released_eV": {"HSE06": 0.03, "DD-r²SCAN": 0.03, "HISS": 0.14}, "barrier_rests_on_an_extended_curve_in": "HSE06 and DD-r²SCAN", "barrier_on_the_curves_eV": {"HSE06": 0.02, "DD-r²SCAN": 0.01, "HISS": 0.0}, "Marcus's_barrier_eV": {"HSE06": 0.02, "DD-r²SCAN": 0.01, "HISS": 0.0}, "absorbed_light_that_frees_the_carrier_eV": {"HSE06": 0.18, "DD-r²SCAN": 0.15, "HISS": 0.34}, "direct_multiphonon_cross_section_at_300_K_cm²": {"HSE06": 1.4e-14, "DD-r²SCAN": 1.6e-14, "HISS": 6.2e-14}, "its_range_among_the_hybrids_in_decades": 0.6, "in_HSE06": {"coupling_eV_per_u½Å": 0.05, "coupling_taken_at": "S_Si–Zn_Si(+1)", "Sommerfeld_factor_at_300_K": 1.0, "coefficient_at_300_K_cm³_per_s": 2.1e-07, "cross_section_cm²": {"150 K": 1.7e-14, "450 K": 1.1e-14}, "its_activation_energy_near_300_K_eV": -0.01}}, "agreement_between_methods": {"the_level_lies": {"in the gap's lower half": "HSE06, DD-r²SCAN and HISS"}, "the_lower_barrier_on_the_curves_is": {"the hole's": "HSE06, DD-r²SCAN and HISS"}, "the_electron's_capture_is": {"inverted": "HSE06, DD-r²SCAN and HISS"}, "the_hole's_capture_is": {"not inverted": "HSE06, DD-r²SCAN and HISS"}, "range_of_λ_among_the_hybrids_as_percent_of_its_mean": 51}, "atoms_in_HSE06": {"orbital_that_takes_the_carrier": "By Löwdin's projections at x = 0.5 and one k-point, which can make like atoms differ, it has 29% on Si6 (mostly p) and 9% on Si4 (mostly p), and 20% on the half of the atoms that is furthest from the defect.", "bonds_and_near_distances_that_change_most_Å_from_+1_to_0": ["Si6–Zn1 2.480 → 2.350", "Si11–Si9 2.368 → 2.343", "Si5–Si7 2.354 → 2.329", "Si12–Si10 2.368 → 2.343", "Si4–Si8 2.354 → 2.329", "S1–Zn1 2.586 → 2.610"], "columns": "atom | place at x = 0, in Å from the defect's middle | move to x = 1, in Å | moments at x = 0 and 1, in μB", "nearest_atoms": ["S1 | -0.77 0.73 0.73 | 0.01 0.00 0.00 | 0.01 0.00", "Zn1 | 0.77 -0.73 -0.73 | -0.04 -0.04 -0.04 | 0.14 0.00", "Si1 | -2.08 2.05 -0.70 | 0.01 -0.01 0.00 | 0.00 0.00", "Si2 | -2.08 -0.70 2.05 | 0.01 0.00 -0.01 | 0.00 0.00", "Si3 | 0.67 2.04 2.04 | 0.00 -0.01 -0.01 | 0.00 0.00", "Si4 | 2.02 0.68 -2.15 | 0.02 0.00 0.07 | 0.05 0.00", "Si5 | 2.02 -2.15 0.68 | 0.02 0.07 0.00 | 0.05 0.00", "Si6 | -0.72 -2.13 -2.13 | 0.00 0.06 0.06 | 0.23 0.00", "Si7 | 3.40 -0.75 1.99 | 0.03 0.00 0.02 | 0.03 0.00", "Si8 | 3.40 1.99 -0.75 | 0.03 0.02 0.00 | 0.03 0.00", "Si9 | -2.02 -0.71 -3.45 | -0.02 -0.04 -0.01 | 0.03 0.00", "Si10 | -2.02 -3.45 -0.71 | -0.02 -0.01 -0.04 | 0.03 0.00", "Si11 | -3.40 -2.08 -4.80 | -0.02 0.00 -0.01 | 0.03 0.00", "Si12 | -3.41 -4.81 -2.08 | -0.02 -0.01 0.00 | 0.03 0.00"]}, "curves_in_HSE06": {"columns": "x | Q in u½Å | the cell's energy in eV above its own minimum, of S_Si–Zn_Si(+1) | of S_Si–Zn_Si(0). Brackets mark a point that the curve leaves out, as one charge's electrons are changing their state there or before it, and a dash one that wasn't obtained.", "points": ["-4.94 | -6.42 | 2.573 | (3.731)", "-3.56 | -4.63 | 1.387 | (2.451)", "-2.30 | -3.00 | 0.594 | 1.388", "-1.11 | -1.45 | 0.141 | 0.607", "0.00 | 0.00 | 0.000 | 0.145", "0.25 | 0.33 | 0.007 | 0.083", "0.50 | 0.65 | 0.027 | 0.037", "0.75 | 0.98 | (0.060) | 0.009", "1.00 | 1.30 | (0.085) | 0.000", "1.96 | 2.55 | (0.254) | 0.153", "2.89 | 3.75 | – | 0.626", "3.75 | 4.88 | – | 1.429", "4.60 | 5.99 | – | 2.635"]}, "host_crystal": {"primitive_cell_Å": ["0.0000 2.7221 -2.7221", "-2.7221 -2.7221 0.0000", "0.0000 2.7221 2.7221"], "supercell_matrix": [[-3, -6, -3], [-3, 0, 3], [-3, 0, -3]], "nearest_image_Å": 16.3, "means_over_directions_in_HSE06": {"optical_permittivity": 11.22, "static_permittivity": 11.2}, "masses_of_one_band_and_valley_in_HSE06": {"electron": {"density_of_states": 0.32, "harmonic_mean": 0.26}, "hole": {"density_of_states": 0.57, "harmonic_mean": 0.22}}}, "notes_on_the_results": {"notes_with_values_in_HSE06_unless_they_name_another_method": ["In HSE06 and DD-r²SCAN the curves leave out one or more points at or between the minima, from where the energy or slope breaks from their trend, so barriers beyond that are less sure.", "In r²SCAN a carrier spread over the cell on relaxing, so there are no values."]}, "run_times": ["HSE06 relaxation and search for lower electronic states in our DFT code, 3 runs (216 atoms): 27 to 69 s each on one H100.", "HSE06 in our DFT code: both charges' relaxations, the points of both curves, and the searches for lower electronic states (216 atoms): 281 s on one H100.", "HSE06 relaxation of the perfect supercell, and band edges in the primitive cell, in our DFT code (216 atoms): 23 s on one H200.", "HSE06 electron–phonon couplings with the band edges in our DFT code (216 atoms): 231 s on one H100.", "DD-r²SCAN in our DFT code: both charges' relaxations, the points of both curves, and the searches for lower electronic states (216 atoms): 465 s on one H100.", "DD-r²SCAN relaxation of the perfect supercell, and band edges in the primitive cell, in our DFT code (216 atoms): 19 s on one H200.", "HISS in our DFT code: both charges' relaxations, the points of both curves, and the searches for lower electronic states (216 atoms): 307 s on one H100.", "HISS relaxation of the perfect supercell, and band edges in the primitive cell, in our DFT code (216 atoms): 29 s on one H100.", "r²SCAN in our DFT code: both charges' relaxations, the points of both curves, and the searches for lower electronic states (216 atoms): 2,514 s on 32 vCPUs (AMD EPYC 9755).", "r²SCAN relaxation of the perfect supercell, and band edges in the primitive cell, in our DFT code (216 atoms): 34 s on 32 vCPUs (AMD EPYC)."]}